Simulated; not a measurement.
{"formula": "AgCuPO4", "space_group": "I-4", "property": "effective masses", "method": {"name": "r²SCAN without spin–orbit coupling or phonons, as the bare bands' conductivity masses, averaged over each edge's carriers at 300 K", "program": "The DFT code and BoltzTraP2 26.3.1"}, "notes": ["A carrier's mass is the harmonic mean over directions.", "The distance to the next band is the least at one k-point, among the states within 0.1 eV of the edge.", "The moments are held in their order, which a real crystal may have lost at 300 K. Another order, even of nearly the same energy, can halve or double a heavy mass.", "The magnetic cell is 4 times as large as the crystal's primitive cell. That folds the bands, so the next band can be the same one, brought from another wavevector.", "The remaining notes are on the crystal's structure and ground state.", "r²SCAN binds monovalent Cu in oxides too weakly against divalent Cu and the metal, by about 0.1 eV for each Cu atom in our test against measurement. So it makes Cu₂O unstable against CuO and Cu, though the real one is stable.", "r²SCAN can choose the wrong magnetic order, or give one to a crystal that really has none."], "caution": "Some of these results are doubtful; see the notes after them.", "values": {"electron_mass_mₑ": 4.0, "electron_masses_by_direction_mₑ": {"in the ab plane": 4.1, "along c": 3.9}, "electron_density_of_states_mass_mₑ": 3.5, "effective_density_of_conduction_states_at_300_K_per_cm3": 1.7e+20, "distance_to_the_next_conduction_band_of_its_spin_eV": 0.14, "hole_mass_mₑ": 5.6, "hole_masses_by_direction_mₑ": {"in the ab plane": 4.5, "along c": 11}, "hole_density_of_states_mass_mₑ": 12, "effective_density_of_valence_states_at_300_K_per_cm3": 1.1e+21, "distance_to_the_next_valence_band_of_its_spin_eV": 0.0}, "structure": {"cell": {"a": 5.528, "c": 5.864}, "sites": [["Ag", "2a", 0, 0, 0], ["Cu", "2b", 0, 0, 0.5], ["P", "2c", 0, 0.5, 0.25], ["O", "8g", 0.1309, 0.3091, 0.3984]], "relaxed_in": "r²SCAN", "starting_structure": "a calculated one from the Alexandria database"}, "ground_state": {"method": "r²SCAN", "program": "dft", "energy_above_hull_meV_per_atom": 31, "magnetic_order": "antiferromagnetic"}, "notes_on_the_results": {"notes": ["The gap of these bands, 0.68 eV, is well under HSE06's, 2.69, but HSE06 can overstate the gaps of such compounds, so either may be the nearer.", "The remaining notes are on the crystal's structure and ground state.", "Another structure of this formula, a measured one (COD 4332531) in space group P2_1/c, lies 28 meV per atom below the crystal.", "Without a U, the gap in r²SCAN of a compound with moments on an open d shell can be several times too narrow."], "on_the_method": {"known_error": "We have no test on magnets or on bands as narrow as its electrons' and holes', whose masses depend strongly on the functional, and whose real carriers often hop as small polarons."}}, "run_times": {"this_property": ["r²SCAN single point with band energies, 6 runs (28 atoms, 128 k-points, spin-polarised): from 31 s (bands at 1 k-point) to 3.9 min (bands at 320 k-points) on 16 vCPUs (AMD EPYC), summing to 12 min.", "BoltzTraP2, band interpolation and Boltzmann transport (28 atoms, 12 bands, 426 irreducible k-points): 5 s on 4 vCPUs (AMD EPYC).", "Together these used 3.2 vCPU-hours."]}}